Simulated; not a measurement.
{"formula": "CaMnSb2", "space_group": "P4/nmm", "property": "magnetic moments under pressure", "method": {"name": "r²SCAN+rVV10, from cells of slightly less and more volume with the shape and atoms relaxed, at 0 K", "program": "dft", "known_error": "In our tests of r²SCAN on three strongly magnetic metals, the net moment's fall with pressure was within 12% of the measured one in two of them, but three times too small in YFe₂, and in 29 crystals whose d ln m/d ln V was 1 or more, another meta-GGA found no magnetic order in half, and typically differed by a factor of two in the rest."}, "notes": ["The values leave out spin–orbit coupling.", "The remaining notes are on the crystal's structure and ground state.", "r²SCAN+rVV10 can give a metal moments that are too large, or that the real one lacks, and can choose the wrong order."], "caution": "Some of these results are doubtful; see the notes after them.", "values": {"log_moment_slope_with_log_volume": 0.22, "hydrostatic_bulk_modulus_GPa": 43.0}, "structure": {"origin_choice": 2, "cell": {"a": 4.317, "c": 10.989}, "sites": [["Ca", "2c", 0.25, 0.25, 0.2741], ["Mn", "2a", 0.75, 0.25, 0], ["Sb", "2b", 0.75, 0.25, 0.5], ["Sb", "2c", 0.25, 0.25, 0.8457]], "relaxed_in": "r²SCAN+rVV10", "starting_structure": "a calculated one from the Materials Project"}, "ground_state": {"method": "r²SCAN+rVV10", "program": "dft", "energy_above_hull_meV_per_atom": 0, "magnetic_order": "antiferromagnetic"}, "notes_on_the_results": {"notes": ["With 2% less and more volume (steps of 0.02 in ln V), and the shape and atoms relaxed, in the same magnetic order, the pressure changes by +0.90 and −0.83 GPa, which is a bulk modulus of 43.0 GPa. Each 1% of volume changes a by 0.24% and c by 0.53%.", "The integral of the spin density's size, which is 1.14 μB per atom, changes by −0.45% when squeezed and by +0.42% when stretched, so d ln m/d ln V is 0.22.", "Its elastic constants didn't settle whether the structure is mechanically stable, and these results are for it with its symmetry kept."]}, "run_times": {"this_property": ["r²SCAN+rVV10 relaxation in a fixed cell, 5 runs (8 atoms, 432 k-points, spin-polarised): from 26 s (2 steps) to 39 s (3 steps) on 16 vCPUs (AMD EPYC), summing to 2.6 min."]}}